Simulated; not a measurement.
{"formula": "La2Nb2N5", "space_group": "C2/m", "property": "optical response and colour of a metal", "method": {"name": "r²SCAN", "program": "dft", "known_error": "In our tests on 21 metals, its reflectance near 633 nm missed the measured one by 4 percentage points in the median, but by 19 to 28 in copper, TiN and AuAl₂, and in an earlier test by 38 in VN."}, "notes": ["The spectrum is that of independent particles, without local fields or spin–orbit coupling. The free electrons' damping isn't calculated, but taken as 0.1 eV. The transitions between bands are smeared by 0.1 eV, and their lifetimes, which would smooth peaks and dips, are left out.", "A reflectance is a flat surface's at normal incidence, and the colour is that of its mirror reflection in daylight. They and ε are means over polarisations. The film is free-standing and has that mean ε, and the sunlight is AM1.5G. The sphere is far smaller than the wavelength, and a value for a range is a mean over photon energy.", "r²SCAN misplaces the f levels of La, so the transitions from or to them are unreliable.", "The lowest plasmon is taken as the first energy at which ε₁ rises through zero with an ε₂ under 2, or under 5 if that zero is sharp. The strongest peak of energy loss can lie far higher."], "values": {"unscreened_plasma_energy_of_free_electrons_eV": 2.45, "least_unscreened_plasma_energy_over_polarisations_eV": 1.78, "polarisation_of_plasmon_and_onset": "in the direction in which the crystal conducts best", "lowest_plasmon_eV": 0.86, "interband_onset_eV": 0.84, "width_of_clear_window_above_plasmon_eV": 0.0, "reflectance_percent": {"450 nm": 30, "550 nm": 27, "633 nm": 26, "650 nm": 25}, "permittivity_at_633_nm": {"ε1": 7.9, "ε2": 3.4}, "interband_ε2": {"0.5 eV": 0.0, "0.75 eV": 0.46, "1 eV": 4.2, "1.25 eV": 8.5, "1.5 eV": 4.3, "2 eV": 3.4, "3 eV": 5.8, "5 eV": 9.2}, "colour_CIELAB": {"L*": 59, "a*": 1, "b*": -5, "C*": 5}, "sunlight_absorbed_by_an_opaque_piece_percent": 70, "daylight_through_a_10_nm_film_percent": 62, "width_of_hyperbolic_range_eV": 0.28, "absorption_of_a_small_sphere_in_water_um2_per_um3": {"400 to 700 nm": 6.8, "700 to 1350 nm": 6.0}, "mean_interband_ε2_from_800_to_2500_nm": 3.9}, "structure": {"cell": {"a": 11.449, "b": 4.271, "c": 5.783, "beta": 111.31}, "sites": [["La", "4i", 0.3954, 0, 0.6696], ["Nb", "4i", 0.1564, 0, 0.8875], ["N", "2a", 0, 0, 0], ["N", "4i", 0.1615, 0, 0.5656], ["N", "4i", 0.3473, 0, 0.0899]], "relaxed_in": "r²SCAN", "starting_structure": "a calculated one from the Alexandria database"}, "ground_state": {"method": "r²SCAN", "program": "dft", "energy_above_hull_meV_per_atom": 40, "magnetic_order": "none"}, "notes_on_the_results": {"notes": ["The free electrons' plasma energy is 2.45 eV (3.3 along b, 2.0 at 46° from a and 1.8 at 25° from c). The plasmon is given for light polarised in the direction in which the crystal conducts best. With the transitions between bands, the lowest plasmon lies at 0.86 eV, where that polarisation's ε₁ rises through zero and ε₂, with the free electrons' part, is 2.9. With such a loss a zero counts only if its width is under a fifth of its energy, and this one's width is 0.12 eV, which depends on the assumed damping.", "Up to 8 eV, the mean ε₂ of the transitions between bands has local peaks of 8.7 at 1.2 eV and 9.2 at 4.9 eV. For light polarised in the direction in which the crystal conducts best, the ε₂ of the transitions between bands first reaches 1 at 0.84 eV. It is over 1 at the plasmon, so no clear window, in which it would stay under 1, opens there.", "At 633 nm, depending on the polarisation, the reflectance runs from 22 to 29%, a contrast of 6 points by the unrounded values.", "Between 0.5 and 5 eV, a small sphere of it in water absorbs with its most prominent peak at 0.79 eV, where its cross-section for each volume is 11 μm² per μm³ and ε is −3.5 + 2.7i for the polarisation that absorbs most. By 5 eV that cross-section has risen further, to 30. The sphere's plasmon needs ε₁ near −3.5 and a small ε₂.", "From 0.52 eV to 0.80 eV the crystal is hyperbolic: ε₁ is negative for one polarisation and positive for another, and in both larger in size than ε₂. The loss matters least at 0.59 eV, where ε is −18 + 5.2i along b and 5.8 + 1.6i at 13° from a. Its lower end is set by the positive ε₁, and just beyond it ε is 2.3 + 2.4i at 18° from a. Its upper end is set by the negative ε₁, and just beyond it ε is −2.4 + 2.7i along b."]}, "run_times": {"this_property": ["r²SCAN single point with independent-particle optics (9 atoms, 480 k-points, 112 bands, k·p interpolation between the k-points): 1.8 min on 4 vCPUs (AMD EPYC)."]}}